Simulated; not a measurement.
{"formula": "IrSbSe", "space_group": "Pca2_1", "property": "Mössbauer parameters", "of": {"nucleus": "193Ir"}, "method": {"name": "r²SCAN", "program": "dft", "known_error": "These runs use's own PAW data, which differ from the ground state's."}, "notes": ["Spin–orbit coupling is left out, which can move the gradients at and beside Ir and Sb. In our tests it moved some heavy elements' by next to nothing, and Bi's in Bi₂Se₃ by over half."], "caution": "The crystal's structure or ground state is in some doubt; see the notes after the results.", "values": {"sites": {"Ir": {"isomer_shift_mm_per_s": -0.7, "quadrupole_splitting_mm_per_s": -1.08, "Vzz_1e21_V_per_m2": -6.95, "asymmetry": 0.18, "Vzz_axis": "at 54° to its shortest bond (to Se)"}}}, "structure": {"cell": {"a": 6.232, "b": 6.229, "c": 6.227}, "sites": [["Ir", "4a", 0.0024, 0.2448, 0], ["Sb", "4a", 0.1227, 0.6282, 0.1224], ["Se", "4a", 0.1212, 0.1269, 0.3791]], "relaxed_in": "r²SCAN", "starting_structure": "a calculated one from the Alexandria database"}, "ground_state": {"method": "r²SCAN", "program": "dft", "energy_above_hull_meV_per_atom": 0, "magnetic_order": "none"}, "notes_on_the_results": {"notes": ["The parameters are for atoms at rest. Velocities are for the γ ray of 73 keV. The splitting has the sign of eQVzz, for the ground level's tabulated quadrupole moment Q of +751 mb (Stone, IAEA, INDC(NDS)-0833, 2021).", "By Löwdin's projections in the DFT code, Ir's d orbitals hold 8.11 electrons, and dxy + dx²−y² − (dxz + dyz)/2 − dz² is −0.15, with z along the axis of Vzz. These counts move charge from anions to cations, so they compare only between sites with like neighbours, and to about 0.03 electron. A positive imbalance makes Vzz more positive, but uneven p orbitals, which aren't counted, often outweigh it.", "The isomer shift is against Ir metal, from the density at the nucleus by a straight line that is fitted to the measured shifts of 7 sites. So few sites make the known error itself unsure, and five of them are complex ions, which we calculated in salts of our own choice.", "The remaining notes are on the crystal's structure and ground state.", "Without spin–orbit coupling, a narrow gap in r²SCAN of a compound of Sb, Te, Hg or Tl can be too wide as well as too narrow."]}, "run_times": {"this_property": ["r²SCAN single point with electric field gradients (12 atoms, 150 k-points): 31 s on 4 vCPUs (Intel Xeon).", "r²SCAN single point (12 atoms, 150 k-points): 38 s on 4 vCPUs (AMD EPYC).", "Together these used 4.6 vCPU-minutes."]}}